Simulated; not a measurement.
{"series": "Ir(C2H4)(Cp)* → Ir(C2H4)* + (Cp)* (Cp is cyclopentadienyl, C5H5), on the clean faces of conductors", "what_changes": "the face", "about": "These values are gathered from the members' own records, and the series may have further members that aren't given here. A pair of members is compared in the methods that have both. The methods disagree on it if two put it in opposite orders, each by more than any stated margin, and it's otherwise too close to tell if one is within that margin. Signs are counted likewise. A percentage is null where the mean size is within the margin. Agreement between methods doesn't show that they're right.", "quantities": [{"quantity": "the reaction's energy, in eV", "methods_and_checks": ["Plane-wave PAW DFT. rev-vdW-DF2 made the structures and vibrations, from starts that learned potentials proposed, and r²SCAN+rVV10, optB88-vdW and RPBE are single points on those structures. optB88-vdW is close kin to rev-vdW-DF2, so their agreement shows little, and RPBE has no dispersion, so it binds large fragments too weakly. A star marks what is adsorbed. Each fragment is alone in its cell on a clean face, where a film that grows is crowded and rough. Energies are electronic, with no zero-point energy unless they say so. Against 9 binding energies of H, O and small molecules on Ru, Rh and Ir, derived from measurements, the mean absolute error was 0.33 eV (29% of the mean size) in rev-vdW-DF2, 0.49 (43%) in r²SCAN+rVV10, 0.33 (29%) in optB88-vdW and 0.29 (25%) in RPBE. In rev-vdW-DF2, all of them were too strong. RPBE's error is mostly that of NH₃ and two alkanes, which it binds too weakly or not at all. In rev-vdW-DF2, 7 differences between them of over 0.2 eV (0.61 on average) were 25% off, and 100% had the right sign. So rev-vdW-DF2 missed our pass mark (0.2 eV and 25%, with differences under 50% off and 85% right in sign). Trends between faces are barely tested. No measured case had a halogen, a precursor or a large ligand, or was on Mo or a compound. In all 26 whole reactions that were checked against tabulated enthalpies (of metal halides, carbonyls and RuO₄), all four methods put the way from the gaseous precursor to the film too far uphill, by a mean 1.6 to 1.9 eV a molecule (47% to 57% of the mean size). Their spread doesn't show this error, and how it's shared among the steps is unknown."], "members": [{"member": "Ir(100)", "note": "Ir(C2H4)(Cp)* has a ring that lies on the slab, and holds its Ir by only one carbon, so it's well on the way to splitting.", "rev-vdW-DF2": -0.7, "r²SCAN+rVV10": -0.75, "optB88-vdW": -0.72, "RPBE": -0.89}, {"member": "Ir(111)", "note": "Ir(C2H4)(Cp)* has a ring that lies on the slab, and holds its Ir by only one carbon, so it's well on the way to splitting.", "rev-vdW-DF2": -0.39, "r²SCAN+rVV10": -0.41, "optB88-vdW": -0.38, "RPBE": -0.57}, {"member": "Ir(211)", "note": "Ir(C2H4)(Cp)* has a ring that lies on the slab, and holds its Ir by only one carbon, so it's well on the way to splitting.", "rev-vdW-DF2": -1.0, "r²SCAN+rVV10": -1.07, "optB88-vdW": -0.98, "RPBE": -1.29}, {"member": "IrAl(110)", "rev-vdW-DF2": 0.2, "r²SCAN+rVV10": 0.31, "optB88-vdW": 0.14, "RPBE": -0.15}, {"member": "IrSi(011)", "rev-vdW-DF2": -0.2, "r²SCAN+rVV10": -0.17, "optB88-vdW": -0.19, "RPBE": -0.16}], "agreement": {"margin": 0.05, "all methods but RPBE": {"on_each_member's_sign": {"agree": 5, "disagree": 0}, "on_each_pair's_order": {"agree": 10, "disagree": 0}}, "all methods": {"on_each_member's_sign": {"agree": 4, "disagree": 1}, "on_each_pair's_order": {"agree": 9, "disagree": 0, "too_close_to_tell": 1}}, "r²SCAN+rVV10 against rev-vdW-DF2": {"on_each_member's_sign": {"agree": 5, "disagree": 0}, "on_each_pair's_order": {"agree": 10, "disagree": 0}, "mean_difference": 0.0, "mean_absolute_difference_as_percent_of_the_mean_size": 11.2, "mean_absolute_difference_in_changes_between_members_as_percent_of_their_mean_size": 15.2}, "optB88-vdW against rev-vdW-DF2": {"on_each_member's_sign": {"agree": 5, "disagree": 0}, "on_each_pair's_order": {"agree": 10, "disagree": 0}, "mean_difference": -0.008, "mean_absolute_difference_as_percent_of_the_mean_size": 4.8, "mean_absolute_difference_in_changes_between_members_as_percent_of_their_mean_size": 6.6}, "RPBE against rev-vdW-DF2": {"on_each_member's_sign": {"agree": 4, "disagree": 1}, "on_each_pair's_order": {"agree": 9, "disagree": 0, "too_close_to_tell": 1}, "mean_difference": -0.194, "mean_absolute_difference_as_percent_of_the_mean_size": 42.2, "mean_absolute_difference_in_changes_between_members_as_percent_of_their_mean_size": 30.7}}}, {"quantity": "the barrier, as the rise from the reactants to the highest of them, the top and the products, in eV", "methods_and_checks": ["Plane-wave PAW DFT. rev-vdW-DF2 made the structures and vibrations, from starts that learned potentials proposed, and r²SCAN+rVV10, optB88-vdW and RPBE are single points on those structures. optB88-vdW is close kin to rev-vdW-DF2, so their agreement shows little, and RPBE has no dispersion, so it binds large fragments too weakly. A star marks what is adsorbed. Each fragment is alone in its cell on a clean face, where a film that grows is crowded and rough. Energies are electronic, with no zero-point energy unless they say so. Against 15 barriers of small molecules on Ru, Rh, Ir and NiAl, derived from measurements (three are those of functionals that match molecular beams, one of them RPBE), the mean absolute error was 0.41 eV (46% of the mean size) in rev-vdW-DF2, 0.50 (55%) in r²SCAN+rVV10, 0.35 (39%) in optB88-vdW and 0.16 (18%) in RPBE. On average rev-vdW-DF2 put the 7 from the gas 0.56 eV (77%) too low, the 5 splittings on the surface 0.29 eV (31%) too low and the 3 recombinations 0.28 eV (22%) too high. In rev-vdW-DF2, 29 differences between them of over 0.2 eV (0.87 on average) were 58% off, and 86% had the right sign. So rev-vdW-DF2 missed our pass mark (0.2 eV and 25%, with differences under 50% off and 85% right in sign). RPBE met it. Trends between faces are barely tested. No measured case had a halogen, a precursor or a large ligand, or was on Mo or a silicide. In all 26 whole reactions that were checked against tabulated enthalpies (of metal halides, carbonyls and RuO₄), all four methods put the way from the gaseous precursor to the film too far uphill, by a mean 1.6 to 1.9 eV a molecule (47% to 57% of the mean size). Their spread doesn't show this error, and how it's shared among the steps is unknown."], "members": [{"member": "Ir(100)", "note": "Ir(C2H4)(Cp)* has a ring that lies on the slab, and holds its Ir by only one carbon, so it's well on the way to splitting.", "r²SCAN+rVV10": 0.65, "optB88-vdW": 0.62, "RPBE": 0.55}, {"member": "Ir(111)", "note": "Ir(C2H4)(Cp)* has a ring that lies on the slab, and holds its Ir by only one carbon, so it's well on the way to splitting.", "rev-vdW-DF2": 0.35, "r²SCAN+rVV10": 0.38, "optB88-vdW": 0.35, "RPBE": 0.32}, {"member": "Ir(211)", "note": "On the lowest proposed path DFT found no saddle, and its start relaxed straight to the products. Ir(C2H4)(Cp)* has a ring that lies on the slab, and holds its Ir by only one carbon, so it's well on the way to splitting.", "rev-vdW-DF2": 0.03, "r²SCAN+rVV10": 0.0, "optB88-vdW": 0.06, "RPBE": 0.0}, {"member": "IrAl(110)", "rev-vdW-DF2": 0.76, "r²SCAN+rVV10": 0.81, "optB88-vdW": 0.77, "RPBE": 0.62}, {"member": "IrSi(011)", "rev-vdW-DF2": 0.36, "r²SCAN+rVV10": 0.56, "optB88-vdW": 0.24, "RPBE": 0.55}]}]}